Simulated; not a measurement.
{"film": "ZrSi2", "face": "ZrSi₂(021)", "precursor": "ZrCp2Cl2", "co_reactants": ["Si3H8"], "abbreviations": {"CpH": "cyclopentadiene, C5H6", "Cp": "cyclopentadienyl, C5H5"}, "about": "A calculated cycle of thermal atomic layer deposition (ALD), in growth on one face of the film itself, so it says nothing of nucleation on another material. Its values are calculated, and use a measurement only where they say so. The precursor and the process may never have been tried, and volatility wasn't calculated. * marks an adsorbed species, (g) a gas and (s) a solid. Formulas show which atoms are joined, and no multiple bonds.", "caveat": "In rev-vdW-DF2's tests of this slab with Cl, CO and an adatom, a finer k-mesh than the energies' moved an energy of adsorption by up to 0.02 eV (1.3%), a wider cell (where the site was the same) by 0.03 eV (2.3%), and more held layers by 0.10 eV (7.1%), where the percentages are of those energies' mean size. By rev-vdW-DF2's static energies this ending would take up more Si even at the film's Si-poor limit, so a lone fragment here binds to a face that would probably be partly covered.", "series": ["Thermal ALD on ZrSi₂(021) with Si3H8, in which the metal's precursor changes", "Thermal ALD on ZrSi₂(021) from ZrCp2Cl2, in which the co-reactant changes", "Thermal ALD from ZrCp2Cl2 and Si3H8, in which the film or its face changes"], "conditions": "ZrCp2Cl2 at 10 Pa for 2 s, then Si3H8 at 100 Pa for 10 s, each followed by 5 s in vacuum.", "method": {"slab": "The slab was cut from the crystal at rev-vdW-DF2's lattice (a = 3.698, b = 14.789, c = 3.674 Å), and is 8.9 Å thick, with its lowest 56% of atoms held and Si outermost. In rev-vdW-DF2 it had the lowest surface energy, by only 2.8%, of 36 endings of 9 low-index faces that aren't polar, each in its smallest cell, at chemical potentials midway between those of the film's equilibria with its two neighbouring solids.", "dft": "Plane-wave PAW DFT in our DFT code. Each adsorbed fragment and each step was calculated alone on a slab about 11 to 14 Å wide. Learned potentials proposed poses and paths, and rev-vdW-DF2 gave the structures and the adsorbates' harmonic vibrations. r²SCAN+rVV10, optB88-vdW and RPBE are single points on those. optB88-vdW is close kin to rev-vdW-DF2, so their agreement shows little. RPBE has no dispersion, and can leave a molecule unbound on those structures, which acts as a false barrier to its landing, so its kinetics means little for bulky precursors.", "network": "The steps were listed by rule: the loss of each ligand, the scissions of small fragments, chosen transfers of H and of ligands, and the ways to volatile products. A step outside that list may be faster. A metal complex or silane that any of our cycles doses is taken only in the pose in which it lands, even where a step makes it on the face. Some have a form that is lower by 0.2 to about 2 eV, so such a step can be far too slow. A larger ligand breaks down only by the one or two routes that a rough search with the learned potential PET-MAD found easiest, and takes H in one order. That choice matters: for one Ru precursor, adding other cycles' carbon fragments cut the growth 7 to 600 times, and the precursor's own deposition thousands of times.", "rates": "Harmonic transition-state theory, on the adsorbates' own modes less a saddle's lowest, with those under 50 cm⁻¹ raised to that, and ideal gases with their full entropy. There's no tunnelling, and equivalent paths count once. Diffusion and a molecule's landing in its adsorbed state are assumed to have no barrier. An atom joins or leaves a solid, with no barrier, as a bare adatom. On a flat face a lone one usually lies well above the solid, so the last ligand may leave more easily at a real step or island. A metal atom can also do so with one of the face's O, as at a kink, and in a further run with one halogen. Either can give etching, which may or may not be real. Where DFT's layers of a compound film's own elements, or of Al or Zn, gather into islands, atoms also pass straight between those and the solids, which can speed etching as well as growth, though a step's values are a lone adatom's. Other atoms first have to leave theirs.", "simulation": "Our own mean-field rate equations, with 15 sites a nm² and nothing fitted to measurements, ran from the clean face for up to 100 cycles. Residues can go on building up for thousands, so even a growth that isn't marked as still changing may later fall, or stop. By-products never return, one with a metal, Si or B but no C or H leaves no faster than its vapour pressure in that functional allows (where it isn't also a reactant, and the calculated solids and 100 Pa of O2 can make it up; RPBE's is often many powers of ten above the others', and can give false etching), and the face keeps its structure. In a cycle, residues stay on top and block the face, and a solid that their chemical potentials favour is only noted. The precursor was also run by itself, on the steps that all its cycles on this face share, and once more with its metal's carbides, nitrides, oxides and phosphides free to grow and one atomic layer of the film within reach. Any carbon of its own can also become graphite, with no barrier, in a third such run, and in no other. In those three its own O, and its N except on a nitride, are crowded as its other fragments are. No other solid has a surface of its own, so the model can miss the growth of an oxide that ends a real window. The cycles ended sooner only where they repeated exactly, or were very slow to integrate. Any others are marked as still changing if their deposit varied by over 5% plus 0.005 atoms a nm² in the last 30, unless they swing. A swing's mean can depend on the time steps. The metal and each calculated compound of the film's two elements can grow, with no barrier to nucleation or to mixing, though a bare metal atom reaches a compound only through its pure solid, and one atomic layer of the earlier film can react in each cycle, or in the whole of a reactant's run by itself. Many windows rest on that depth. Si or B that nothing takes up stays adsorbed, so its dose limits itself by assumption. Bare foreign adatoms that are under 1e-20 a site name no solid, unless the face also holds islands of them, or bare carbon chains.", "crowding": "A fragment's binding weakens as in DFT's layers of it, or of one with the same two or more atoms other than H, and steeply beyond the densest, which a small cell can make too sharp for a large ligand. Any other, and NH3, is raised by the layer's spreading pressure times its van der Waals footprint, and if it's volatile by at most its binding. Any attraction in DFT's layers is left out, unless single atoms gather into islands. A gas with a calculated vapour pressure counts as volatile above 1e-4 Pa, a sharp switch that can itself start or stop the growth. Only this cycle's own layers lend their curves, so another cycle on this face may crowd the same fragment differently. A molecule that may lie on top of the layer takes almost no room, so one that evaporates slowly can pile up past a layer. A metal complex's saddle is raised as its reactants are, and any other by the mean of its two sides. There are no hydrogen bonds between unlike species, so NH3 and H2O are hindered too much. In 5678 of our rev-vdW-DF2 calculations of a fragment or a saddle in a layer of another, made after this rule was chosen, the mean rise was 0.52 eV, and 0.80 eV by this rule, whose mean error was 0.50 eV (77% of the rises' mean size). 40% of those layers were of O, CO, Cl or F, and 75% on pure metals. A full layer can jam, since a step's products need their whole size in it, which can give a false lack of growth. Growth can be very sensitive to those sizes: making one residue 7% smaller cut one cycle's a hundredfold, and giving fragments that differ only in H their own sizes, in place of one, moved some onsets by over 200 K, in several functionals alike. The model also assumes that H crowds only H, that bare metal atoms crowd only each other, that a co-reactant's own O, N, halogen, Si, B, Al or Zn species crowd only each other (but for O beside a halide or oxide precursor), and that all the rest crowd each other. In DFT's layers those groups do crowd each other. The assumption stands in for a real layer's defects and for reactions on top of it, so the groups' amounts can add up to more than a real face holds. One further run has a single group. Where a layer was calculated in two cells, and its lone fragment binds more strongly in the wider one than in the narrower, that gain is left out, as is any smaller repulsion."}, "checks_against_measurements": ["This model missed our pass mark against published processes (70% of each outcome right, and temperatures within 50 K, better than guessing their median and 75% in order). So did an earlier version, whose cases guided its changes. It ran at its own doses, on flat faces, and is fitted to no case, but wasn't built blind to any. Growth counted, self-limited or not, at any temperature that the paper tried, unless one foreign solid stayed favoured. The figures are rev-vdW-DF2's. Its new cases are too few for a pass. Of 6 processes that grew the metal, it grew it in 3, but all of those are just old cases with one more dose. In 6 that grew an oxide or a nitride, it grew no metal, but nothing else either. For 7 precursors, its temperatures of decomposition were a mean 219 K from the published ones (42% of the absolute temperature; +162 K with its sign), or 120 K (23%; +40 K) if their carbon can become graphite, against 85 K for guessing their median. Many of the published ones are only upper bounds, and one is disputed. On the old cases, which are no test of the changes, it grew the metal in 19 of the 24 that did (RPBE in 4, and rev-vdW-DF2 in 2 if every adsorbate crowds every other), and wrongly in 3 of the 11 that didn't. It was off by 78 K (16%; +58 K) in 18 lowest reported temperatures of growth, against 47 K for guessing, and by 267 K (50%; +255 K) in 8 of decomposition, or 126 K (24%; +37 K) with graphite, against 86 K. Temperatures outside 50 to 650 °C count as those ends, and without graphite 9 of the 15 precursors didn't decompose below 650 °C. Most of the processes that grew the metal burn the ligands of Ru, Rh or Ir, and none confirms the model's growth from a chloride, or of a silicide or an aluminide.", "The model also missed our pass mark on published processes for Co, Cu, Ni, Pt, W and four nitrides, with no silicide or aluminide among them. They were listed beforehand, but the model was then changed after runs on closely related cycles, and a few weren't calculated. In rev-vdW-DF2 it grew the metal in 13 of 15 that did (7 if every adsorbate crowds every other, and 4 in RPBE), though two of those were only a Cu precursor's own decomposition. The count stayed at 13 until more of nitrogen's steps were added, which made it 14, but that came after these results had been seen, so the gain is no test. It grew the metal in just 2 of 12 more that had been set aside as poorer tests. It grew a conducting nitride in 2 of 10 that did, and only from 450 °C. Of 28 that gave an oxide, another nitride or nothing, it wrongly grew the conductor in 11 (4 with that crowding), and nothing in 14. With O₂ or O₃ as the only co-reactant, all 12 processes of Co, Cu, Ni and W really gave oxides, but it gave the metal in 7. It was off by a mean 122 K (23% of the absolute temperature; +89 K with its sign) in 11 lowest reported temperatures of growth, most of all on the nitrides, against 79 K for guessing their median. In 11 temperatures of decomposition, many only bounds and none on Cu or Ni, it was off by 264 K (51%; +264 K), or 135 K (26%; +84 K) with graphite, against 66 K. Those figures count as 650 °C the 2 that didn't grow below that, and the 7 that didn't decompose (1 with graphite).", "Against the tabulated enthalpies of 26 whole reactions of 12 precursors (halides, carbonyls and RuO₄), for each molecule of precursor, the mean absolute error was 1.57 eV (47% of the mean size) in rev-vdW-DF2, 1.59 (47%) in r²SCAN+rVV10, 1.94 (57%) in optB88-vdW and 1.76 (52%) in RPBE. Every one was too far uphill in every method, so the methods' spread doesn't show this error. VASP repeated three of them in all but RPBE, and was a further 0.05 to 0.36 eV uphill (2% to 13% of the error). In rev-vdW-DF2, 93 differences between them of over 0.3 eV (5.1 on average) were 15% off, and 95% had the right sign. So rev-vdW-DF2 missed our pass mark (0.5 eV and 15%). For 3 that burn two precursors' ligands, the mean absolute error was 5.53 eV (8.9% of the mean size) in rev-vdW-DF2, 4.46 (7.1%) in r²SCAN+rVV10, 5.67 (9.1%) in optB88-vdW and 4.88 (7.8%) in RPBE. So rev-vdW-DF2 missed our pass mark (the same).", "Against 15 barriers of small molecules on Ru, Rh, Ir and NiAl, derived from measurements (three are those of functionals that match molecular beams, one of them RPBE), the mean absolute error was 0.41 eV (46% of the mean size) in rev-vdW-DF2, 0.50 (55%) in r²SCAN+rVV10, 0.35 (39%) in optB88-vdW and 0.16 (18%) in RPBE. On average rev-vdW-DF2 put the 7 from the gas 0.56 eV (77%) too low, the 5 splittings on the surface 0.29 eV (31%) too low and the 3 recombinations 0.28 eV (22%) too high. In rev-vdW-DF2, 29 differences between them of over 0.2 eV (0.87 on average) were 58% off, and 86% had the right sign. So rev-vdW-DF2 missed our pass mark (0.2 eV and 25%, with differences under 50% off and 85% right in sign). RPBE met it. Trends between faces are barely tested. No measured case had a halogen, a precursor or a large ligand, or was on Mo or a silicide.", "Against 9 binding energies of H, O and small molecules on Ru, Rh and Ir, derived from measurements, the mean absolute error was 0.33 eV (29% of the mean size) in rev-vdW-DF2, 0.49 (43%) in r²SCAN+rVV10, 0.33 (29%) in optB88-vdW and 0.29 (25%) in RPBE. In rev-vdW-DF2, all of them were too strong. RPBE's error is mostly that of NH₃ and two alkanes, which it binds too weakly or not at all. In rev-vdW-DF2, 7 differences between them of over 0.2 eV (0.61 on average) were 25% off, and 100% had the right sign. So rev-vdW-DF2 missed our pass mark (0.2 eV and 25%, with differences under 50% off and 85% right in sign). Trends between faces are barely tested. No measured case had a halogen, a precursor or a large ligand, or was on Mo or a compound."], "this_network": {"fragments": 87, "steps": {"with a saddle": 120, "with no saddle on their lowest proposed path": 1, "with an estimated top": 2, "dropped, since a fragment of theirs falls apart by itself": 1}, "layers": 14}, "how_steps_are_given": "Each functional's list is the reaction energy and the barrier (electronic, in eV), and log10 of the rate constant per second at 200, 300 and 400 °C. All are for the bare face, and count from reactants that lie apart, so crowding changes them. A rate is the constant times each reactant's coverage, and a landing's is for one site at its dose's pressure. The bonds and the prefactor are rev-vdW-DF2's, and the prefactor goes with the electronic barrier at 300 °C. The lists of fastest steps rank only scissions, chosen transfers and desorption, and not additions or most other reverse steps, which may be faster.", "cycle": {"simulation": "rev-vdW-DF2's at 400 °C", "outcome": "no growth of ZrSi2, with solid SiC favoured", "route": "A closed route for one unit of film, which doesn't run at any useful rate. It's pieced together from the commonest steps in any of that simulation's cycles, with a preference for taking up a co-reactant and for ordinary by-products.", "net": {"reaction": "ZrCp2Cl2(g) + Si3H8(g) → ZrSi2(s) + 2 CpH(g) + SiCl2(g) + 3 H2(g)", "electronic energy, and free energy at 200, 300 and 400 °C with each gas at 1 bar, in eV": {"rev-vdW-DF2": [2.66, 0.17, -0.32, -0.8], "r²SCAN+rVV10": [3.38, 0.89, 0.4, -0.08], "optB88-vdW": [3.07, 0.57, 0.09, -0.39], "RPBE": [2.55, 0.05, -0.92]}}, "doses": [{"dose": "ZrCp2Cl2", "sum": "ZrCp2Cl2(g) + 2 CHCC* + 3 Si* → ZrSi2(s) + 2 CpH(g) + SiCl2(g) + 2 CCC*", "steps": [{"step": "ZrCp2Cl2(g) → ZrCp2Cl2*", "rev-vdW-DF2": [-1.1, 0.0, 3.7, 3.6, 3.6], "r²SCAN+rVV10": [-1.09, 0.0, 3.7, 3.6, 3.6], "optB88-vdW": [-1.2, 0.0, 3.7, 3.6, 3.6], "RPBE": [-10.2, -8.6, -7.4]}, {"step": "ZrCp2Cl2* → ZrCp2Cl* + Cl*", "note": "Its top is the highest of several saddles.", "rev-vdW-DF2": [-0.37, 0.3, 9.5, 10.0, 10.4], "r²SCAN+rVV10": [-0.43, 0.34, 9.1, 9.7, 10.2], "optB88-vdW": [-0.28, 0.33, 9.2, 9.8, 10.2], "RPBE": [-0.51, 0.45, 7.9, 8.7, 9.3], "bonds_at_the_saddle": "Zr–Cl 3.29 Å", "log10_prefactor": 12.7}, {"step": "ZrCp2Cl* → ZrCpCl* + (Cp)*", "note": "Its top is the highest of several saddles.", "rev-vdW-DF2": [-0.49, 1.05, 2.8, 4.7, 6.0], "r²SCAN+rVV10": [-0.52, 1.15, 1.8, 3.9, 5.3], "optB88-vdW": [-0.36, 1.05, 2.8, 4.7, 6.0], "RPBE": [-0.22, 1.17, 1.5, 3.6, 5.1], "bonds_at_the_saddle": "Zr–C 2.97 Å", "log10_prefactor": 14.0}, {"step": "ZrCpCl* → ZrCl* + (Cp)*", "note": "Its top is the highest of several saddles.", "rev-vdW-DF2": [1.06, 1.75, -4.3, -1.1, 1.1], "r²SCAN+rVV10": [1.1, 1.87, -5.6, -2.2, 0.2], "optB88-vdW": [1.05, 1.71, -3.9, -0.8, 1.4], "RPBE": [1.04, 1.67, -3.5, -0.4, 1.7], "bonds_at_the_saddle": "Zr–C 2.59 Å", "log10_prefactor": 14.3}, {"step": "CHCC* → CCC* + H*", "times": "2", "rev-vdW-DF2": [0.41, 1.41, -0.7, 1.7, 3.4], "r²SCAN+rVV10": [0.39, 1.49, -1.5, 1.1, 2.9], "optB88-vdW": [0.4, 1.45, -1.1, 1.4, 3.2], "RPBE": [0.48, 1.47, -1.3, 1.2, 3.0], "bonds_at_the_saddle": "C–H 1.51 Å", "log10_prefactor": 14.1}, {"step": "(Cp)* + H* → CpH*", "times": "2", "rev-vdW-DF2": [0.04, 1.05, 2.2, 4.1, 5.4], "r²SCAN+rVV10": [0.0, 1.12, 1.5, 3.5, 4.9], "optB88-vdW": [0.07, 1.1, 1.7, 3.7, 5.0], "RPBE": [0.11, 1.02, 2.6, 4.4, 5.6], "bonds_at_the_saddle": "C–H 1.41 Å", "log10_prefactor": 13.3}, {"step": "CpH* → CpH(g)", "times": "2", "rev-vdW-DF2": [1.49, 1.49, 2.8, 5.4, 7.3], "r²SCAN+rVV10": [1.72, 1.72, 0.3, 3.4, 5.5], "optB88-vdW": [1.44, 1.44, 3.3, 5.8, 7.6], "RPBE": [0.26, 0.26, 13.0, 13.1, 13.1], "log10_prefactor": 18.5}, {"step": "ZrCl* → Zr* + Cl*", "rev-vdW-DF2": [0.65, 1.32, -1.9, 0.5, 2.3], "r²SCAN+rVV10": [0.66, 1.5, -3.7, -1.0, 1.0], "optB88-vdW": [0.72, 1.37, -2.4, 0.1, 1.9], "RPBE": [0.89, 1.64, -5.3, -2.2, -0.1], "bonds_at_the_saddle": "Zr–Cl 3.28 Å", "log10_prefactor": 12.2}, {"step": "Cl* + Si* → SiCl*", "rev-vdW-DF2": [0.39, 1.03, 1.8, 3.8, 5.1], "r²SCAN+rVV10": [0.43, 1.25, -0.5, 1.8, 3.4], "optB88-vdW": [0.43, 1.02, 1.9, 3.9, 5.2], "RPBE": [0.15, 1.08, 1.3, 3.3, 4.7], "bonds_at_the_saddle": "Si–Cl 2.58 Å", "log10_prefactor": 12.8}, {"step": "SiCl* + Cl* → SiCl2*", "rev-vdW-DF2": [0.87, 1.08, 0.9, 2.9, 4.4], "r²SCAN+rVV10": [0.89, 1.23, -0.6, 1.7, 3.3], "optB88-vdW": [0.77, 1.03, 1.4, 3.4, 4.7], "RPBE": [0.78, 1.08, 1.0, 3.0, 4.4], "bonds_at_the_saddle": "Si–Cl 2.30 Å", "log10_prefactor": 12.5}, {"step": "SiCl2* → SiCl2(g)", "rev-vdW-DF2": [2.33, 2.33, -7.0, -2.9, 0.0], "r²SCAN+rVV10": [2.73, 2.73, -11.3, -6.4, -3.0], "optB88-vdW": [2.27, 2.27, -6.4, -2.4, 0.4], "RPBE": [1.68, 1.68, -0.1, 2.8, 4.8], "log10_prefactor": 17.6}, {"step": "Zr* → Zr(s)", "reaction_energy_eV": {"rev-vdW-DF2": 0.42, "r²SCAN+rVV10": 0.54, "optB88-vdW": 0.37}}, {"step": "1/2 Zr(s) + Si* → 1/2 ZrSi2(s)", "times": "2", "reaction_energy_eV": {"rev-vdW-DF2": -0.78, "r²SCAN+rVV10": -0.8, "optB88-vdW": -0.73, "RPBE": -0.72}}]}, {"dose": "Si3H8", "sum": "Si3H8(g) + 2 CCC* → 2 CHCC* + 3 H2(g) + 3 Si*", "steps": [{"step": "Si3H8(g) → Si3H8*", "rev-vdW-DF2": [-0.81, 0.0, 4.9, 4.9, 4.8], "r²SCAN+rVV10": [-0.77, 0.0, 4.9, 4.9, 4.8], "optB88-vdW": [-0.83, 0.0, 4.9, 4.9, 4.8], "RPBE": [0.35, 0.35, -4.2, -3.4, -2.7]}, {"step": "Si3H8* → SiH3SiHSiH3* + H*", "rev-vdW-DF2": [-1.37, 0.0, 13.0, 13.1, 13.1], "r²SCAN+rVV10": [-1.53, 0.0, 13.0, 13.1, 13.1], "optB88-vdW": [-1.25, 0.11, 11.7, 11.8, 11.8], "RPBE": [-1.37, 0.13, 11.5, 11.5, 11.6], "bonds_at_the_saddle": "Si–H 2.20 Å", "log10_prefactor": 13.1}, {"step": "SiH3SiHSiH3* → SiH3SiH* + SiH3*", "rev-vdW-DF2": [-0.92, 8.3, 9.1, 9.6], "r²SCAN+rVV10": [-1.02, 0.42, 8.5, 9.3, 9.8], "optB88-vdW": [-0.8, 0.54, 7.2, 8.2, 8.9], "RPBE": [-0.63, 0.5, 7.7, 8.6, 9.2], "bonds_at_the_saddle": "Si–Si 3.15 Å", "log10_prefactor": 13.0}, {"step": "SiH3SiH* → SiH3* + SiH*", "rev-vdW-DF2": [-0.68, 0.54, 7.3, 8.3, 9.0], "r²SCAN+rVV10": [-0.87, 0.53, 7.4, 8.4, 9.1], "optB88-vdW": [-0.69, 0.56, 7.1, 8.1, 8.9], "RPBE": [-0.78, 0.43, 8.4, 9.3, 9.8], "bonds_at_the_saddle": "Si–Si 2.57 Å", "log10_prefactor": 13.1}, {"step": "SiH3* → SiH2* + H*", "times": "2", "rev-vdW-DF2": [-0.27, 0.48, 8.3, 9.1, 9.6], "r²SCAN+rVV10": [-0.37, 0.5, 8.2, 9.0, 9.5], "optB88-vdW": [-0.17, 0.59, 7.2, 8.2, 8.8], "RPBE": [-0.21, 0.56, 7.5, 8.4, 9.1], "bonds_at_the_saddle": "Si–H 2.18 Å", "log10_prefactor": 13.3}, {"step": "SiH2* → SiH* + H*", "times": "2", "rev-vdW-DF2": [-0.47, 0.27, 10.9, 11.3, 11.6], "r²SCAN+rVV10": [-0.57, 0.28, 10.8, 11.3, 11.6], "optB88-vdW": [-0.46, 0.3, 10.6, 11.1, 11.4], "RPBE": [-0.48, 0.26, 11.0, 11.4, 11.7], "bonds_at_the_saddle": "Si–H 2.05 Å", "log10_prefactor": 13.7}, {"step": "SiH* → Si* + H*", "times": "3", "rev-vdW-DF2": [-0.23, 0.49, 8.5, 9.3, 9.8], "r²SCAN+rVV10": [-0.21, 0.64, 6.9, 7.9, 8.7], "optB88-vdW": [-0.22, 0.51, 8.2, 9.1, 9.7], "RPBE": [-0.18, 0.52, 8.1, 8.9, 9.6], "bonds_at_the_saddle": "Si–H 2.09 Å", "log10_prefactor": 13.6}, {"step": "CCC* + H* → CHCC*", "times": "2", "rev-vdW-DF2": [-0.41, 1.0, 2.8, 4.6, 5.9], "r²SCAN+rVV10": [-0.39, 1.1, 1.7, 3.7, 5.1], "optB88-vdW": [-0.4, 1.05, 2.2, 4.1, 5.5], "RPBE": [-0.48, 0.99, 2.8, 4.6, 5.9], "bonds_at_the_saddle": "C–H 1.51 Å", "log10_prefactor": 13.4}, {"step": "2 H* → H2*", "times": "3", "rev-vdW-DF2": [0.97, 1.3, 0.1, 2.5, 4.1], "r²SCAN+rVV10": [1.15, 1.46, -1.6, 1.0, 2.9], "optB88-vdW": [0.96, 1.33, -0.2, 2.1, 3.8], "RPBE": [0.93, 1.29, 0.2, 2.5, 4.1], "bonds_at_the_saddle": "H–H 1.20 Å", "log10_prefactor": 13.8}, {"step": "H2* → H2(g)", "times": "3", "rev-vdW-DF2": [0.14, 0.14, 13.0, 13.1, 13.1], "r²SCAN+rVV10": [0.17, 0.17, 13.0, 13.1, 13.1], "optB88-vdW": [0.11, 0.11, 13.0, 13.1, 13.1], "RPBE": [-0.06, 0.0, 13.0, 13.1, 13.1], "log10_prefactor": 14.3}]}]}, "competing_reactions": {"fastest_steps_of_each_reactant_and_ligand": {"ZrCp2Cl2*": [{"step": "ZrCp2Cl2* → ZrCp2Cl* + Cl*", "values": "as above"}, {"step": "ZrCp2Cl2* → ZrCp2Cl2(g)", "rev-vdW-DF2": [1.1, 1.1, 7.1, 9.0, 10.2], "r²SCAN+rVV10": [1.09, 1.09, 7.1, 9.0, 10.3], "optB88-vdW": [1.2, 1.2, 6.0, 8.0, 9.4], "RPBE": [0.0, 13.0, 13.1, 13.1], "log10_prefactor": 18.6}, {"step": "ZrCp2Cl2* + Si* → ZrCp2Cl* + SiCl*", "rev-vdW-DF2": [0.03, 4.3, 5.7, 6.7], "r²SCAN+rVV10": [0.0, 0.72, 4.7, 6.1, 7.0], "optB88-vdW": [0.16, 0.79, 4.0, 5.4, 6.5], "RPBE": [-0.36, 0.5, 7.0, 8.0, 8.7], "bonds_at_the_saddle": "Zr–Cl 3.06 Å, Cl–Si 2.27 Å", "log10_prefactor": 12.4}], "Si3H8*": [{"step": "Si3H8* → SiH3SiHSiH3* + H*", "values": "as above"}, {"step": "Si3H8* → SiH3SiH2SiH2* + H*", "rev-vdW-DF2": [-1.41, 0.17, 11.6, 11.8, 12.0], "r²SCAN+rVV10": [-1.62, 0.17, 11.7, 11.9, 12.0], "optB88-vdW": [-1.33, 0.25, 10.8, 11.1, 11.4], "RPBE": [-1.33, 0.24, 10.9, 11.2, 11.4], "bonds_at_the_saddle": "Si–H 1.83 Å", "log10_prefactor": 13.3}, {"step": "Si3H8* → SiH3SiH2* + SiH3*", "rev-vdW-DF2": [-1.77, 0.1, 11.3, 11.4, 11.5], "r²SCAN+rVV10": [-1.96, 0.07, 11.7, 11.7, 11.7], "optB88-vdW": [-1.62, 0.2, 10.3, 10.6, 10.8], "RPBE": [-1.59, 0.23, 10.0, 10.3, 10.5], "bonds_at_the_saddle": "Si–Si 2.37 Å", "log10_prefactor": 12.3}, {"step": "Si3H8* → Si3H8(g)", "rev-vdW-DF2": [0.81, 0.81, 9.8, 11.1, 12.0], "r²SCAN+rVV10": [0.77, 0.77, 10.1, 11.4, 12.3], "optB88-vdW": [0.83, 0.83, 9.6, 11.0, 11.9], "RPBE": [-0.35, 0.0, 13.0, 13.1, 13.1], "log10_prefactor": 18.2}], "(Cp)*": [{"step": "(Cp)* → cyclo[CCHCHCHCH]* + H*", "rev-vdW-DF2": [-0.56, 1.07, 3.6, 5.3, 6.5], "r²SCAN+rVV10": [-0.57, 1.17, 2.5, 4.4, 5.7], "optB88-vdW": [-0.52, 1.09, 3.3, 5.1, 6.3], "RPBE": [-0.41, 0.96, 4.7, 6.2, 7.3], "bonds_at_the_saddle": "C–H 1.67 Å", "log10_prefactor": 14.7}]}, "the_precursor_alone": {"about": "One dose and purge of the precursor on the clean face at 400 °C, in rev-vdW-DF2's simulation.", "gases_given_off_less_taken_up_per_nm2": {"H2(g)": 4.4, "ZrCp2Cl2(g)": -1.6, "ZrCl4(g)": 0.77}, "left_on_each_nm2": {"Si*": 5.0, "CCC*": 2.1, "CHCC*": 0.54, "Zr(cyclo[CCHCHCHCH])*": 0.31, "cyclo[CCCHCHCH]*": 0.17}, "one_of_its_routes": "ZrCp2Cl2(g) → 1/2 Zr(cyclo[CCHCHCHCH])(Cp)* + 1/2 ZrCl4(g) + cyclo[CCCHCHCH]* + 5/4 H2(g)", "steps": [{"step": "ZrCp2Cl2(g) → ZrCp2Cl2*", "values": "as above"}, {"step": "ZrCp2Cl2* → ZrCp2Cl* + Cl*", "values": "as above"}, {"step": "ZrCp2Cl* → ZrCp2* + Cl*", "rev-vdW-DF2": [0.71, 5.2, 6.5, 7.5], "r²SCAN+rVV10": [-0.53, 4.7, 6.1, 7.1], "optB88-vdW": [-0.32, 0.73, 5.0, 6.3, 7.3], "RPBE": [-0.3, 0.81, 4.2, 5.7, 6.8], "bonds_at_the_saddle": "Zr–Cl 3.22 Å", "log10_prefactor": 12.8}, {"step": "ZrCp2* → Zr(cyclo[CCHCHCHCH])(Cp)* + H*", "rev-vdW-DF2": [-1.19, 0.47, 9.4, 10.1, 10.5], "r²SCAN+rVV10": [-1.29, 0.5, 9.1, 9.8, 10.3], "optB88-vdW": [-1.15, 0.48, 9.3, 9.9, 10.4], "RPBE": [-0.99, 0.52, 8.9, 9.6, 10.2], "bonds_at_the_saddle": "C–H 1.89 Å", "log10_prefactor": 14.2}, {"step": "Zr(cyclo[CCHCHCHCH])(Cp)* → Zr(Cp)* + cyclo[CCHCHCHCH]*", "times": "1/2", "rev-vdW-DF2": [0.41, 1.82, -5.8, -2.5, -0.1], "r²SCAN+rVV10": [0.53, 1.96, -7.3, -3.7, -1.1], "optB88-vdW": [0.47, 1.82, -5.8, -2.5, -0.1], "RPBE": [0.42, 1.8, -5.6, -2.3, 0.0], "bonds_at_the_saddle": "Zr–C 3.09 Å", "log10_prefactor": 13.5}, {"step": "Zr(Cp)* + Cl* → ZrCpCl*", "times": "1/2", "rev-vdW-DF2": [0.16, 0.84, 3.7, 5.3, 6.4], "r²SCAN+rVV10": [0.2, 0.9, 3.1, 4.8, 5.9], "optB88-vdW": [0.13, 0.8, 4.2, 5.7, 6.7], "RPBE": [0.24, 0.7, 5.2, 6.5, 7.4], "bonds_at_the_saddle": "Zr–Cl 3.35 Å", "log10_prefactor": 12.7}, {"step": "ZrCpCl* → ZrCl* + (Cp)*", "times": "1/2", "values": "as above"}, {"step": "(Cp)* → cyclo[CCHCHCHCH]* + H*", "times": "1/2", "values": "as above"}, {"step": "cyclo[CCHCHCHCH]* → cyclo[CCCHCHCH]* + H*", "rev-vdW-DF2": [-0.29, 0.83, 6.5, 7.7, 8.6], "r²SCAN+rVV10": [-0.38, 0.84, 6.4, 7.7, 8.5], "optB88-vdW": [-0.27, 0.92, 5.5, 6.9, 7.9], "RPBE": [-0.27, 0.87, 6.1, 7.4, 8.3], "bonds_at_the_saddle": "C–H 1.52 Å", "log10_prefactor": 15.0}, {"step": "ZrCl* + Cl* → ZrCl2*", "times": "1/2", "rev-vdW-DF2": [-0.06, 0.8, 4.3, 5.8, 6.8], "r²SCAN+rVV10": [-0.02, 0.86, 3.7, 5.2, 6.4], "optB88-vdW": [-0.09, 4.8, 6.1, 7.2], "RPBE": [-0.01, 0.59, 6.5, 7.6, 8.4], "bonds_at_the_saddle": "Zr–Cl 3.57 Å", "log10_prefactor": 12.8}, {"step": "ZrCl2* + Cl* → ZrCl3*", "times": "1/2", "rev-vdW-DF2": [0.0, 0.9, 3.4, 5.0, 6.2], "r²SCAN+rVV10": [0.05, 1.07, 1.5, 3.5, 4.9], "optB88-vdW": [-0.07, 0.87, 3.6, 5.2, 6.4], "RPBE": [0.04, 0.98, 2.5, 4.3, 5.6], "bonds_at_the_saddle": "Zr–Cl 3.36 Å", "log10_prefactor": 12.9}, {"step": "ZrCl3* + Cl* → ZrCl4*", "times": "1/2", "rev-vdW-DF2": [0.67, 0.88, 3.5, 5.2, 6.3], "r²SCAN+rVV10": [0.8, 0.85, 3.9, 5.5, 6.6], "optB88-vdW": [0.62, 0.77, 4.7, 6.1, 7.1], "RPBE": [0.74, 0.74, 4.6, 6.1, 7.1], "bonds_at_the_saddle": "Zr–Cl 3.19 Å", "log10_prefactor": 12.9}, {"step": "ZrCl4* → ZrCl4(g)", "times": "1/2", "rev-vdW-DF2": [1.64, 1.64, 0.9, 3.8, 5.8], "r²SCAN+rVV10": [1.64, 1.64, 1.0, 3.8, 5.8], "optB88-vdW": [1.61, 1.61, 1.2, 4.0, 6.0], "RPBE": [-0.02, 0.0, 13.0, 13.1, 13.1], "log10_prefactor": 18.2}, {"step": "2 H* → H2*", "times": "5/4", "values": "as above"}, {"step": "H2* → H2(g)", "times": "5/4", "values": "as above"}]}, "by_thermodynamics": {"about": "Each reactant's most favourable overall reaction by itself or with the film, whatever its rate, among the calculated solids and this network's gases, by rev-vdW-DF2's free energy at 300 °C.", "ZrCp2Cl2": {"reaction": "21/2 ZrSi2(s) + ZrCp2Cl2(g) → 11 ZrSi(s) + 10 SiC(s) + 1/2 ZrCl4(g) + 5 H2(g)", "electronic energy, and free energy at 200, 300 and 400 °C with each gas at 1 bar, in eV": {"rev-vdW-DF2": [-4.36, -7.23, -7.6, -7.96], "r²SCAN+rVV10": [-5.85, -8.72, -9.09, -9.45], "optB88-vdW": [-5.26, -8.13, -8.5, -8.87], "RPBE": [-2.03, -4.9, -5.27, -5.64]}, "agreement": "The functionals agree on the sign at 300 °C, where they differ by up to 3.82 eV, or 50% of its mean size."}, "Si3H8": {"reaction": "Si3H8(g) → 3 Si(s) + 4 H2(g)", "electronic energy, and free energy at 200, 300 and 400 °C with each gas at 1 bar, in eV": {"rev-vdW-DF2": [-0.87, -2.29, -2.55, -2.82], "r²SCAN+rVV10": [-0.72, -2.15, -2.41, -2.68], "optB88-vdW": [-0.78, -2.2, -2.47, -2.74], "RPBE": [-0.21, -1.63, -1.89, -2.16]}, "agreement": "The functionals agree on the sign at 300 °C, where they differ by up to 0.66 eV, or 28% of its mean size."}}, "decomposition_in_the_gas": {"method": "Single points in Gaussian bases in our DFT code, on PBE0-D3(BJ) structures, for the single steps that a search with the learned potential OrbMol-v2 found likeliest. Saddles have transition-state theory's rates, and bonds that break without one a ceiling, from rejoining at every collision. The rates are for 10 Pa of the vapour in 100 Pa of N2, and are forward ones alone, so less is lost where the products rejoin. Surfaces, chains and routes of several steps aren't counted, and can be far faster. Against 5 measured rates of silanes' and aluminium alkyls' eliminations at high pressure, the rates were off by a mean factor of 18.1 in ωB97M-V, 19.8 in PBE0-D3(BJ) and 86.0 in r²SCAN-D4. As free-energy barriers, in ωB97M-V, 8 differences between them of over 0.2 eV (0.68 on average) were 29% off, and 100% had the right sign. So ωB97M-V missed our pass mark (tenfold, with differences under 50% off and 85% right in sign). No transition metal's rate was checked, nor the slowing at low pressure. These rates aren't in the simulation.", "ZrCp2Cl2": {"fastest_at_400_°C": "ZrCp2Cl2 → ZrCpCl2 + Cp", "log10 of a ceiling on the calculated channels' forward rate per second at 200, 300 and 400 °C": {"ωB97M-V": [-19.7, -12.6, -7.7], "PBE0-D3(BJ)": [-18.7, -11.8, -7.0], "r²SCAN-D4": [-17.4, -10.7, -6.1], "ωB97M(2)": [-21.2, -13.9, -8.8]}}, "Si3H8": {"fastest_at_400_°C": "Si3H8 → SiH3SiH + SiH4", "log10 of a ceiling on the calculated channels' forward rate per second at 200, 300 and 400 °C": {"ωB97M-V": [-6.4, -2.3, 0.6], "PBE0-D3(BJ)": [-8.8, -4.2, -1.2], "r²SCAN-D4": [-8.9, -4.2, -1.1], "ωB97M(2)": [-6.9, -2.7, 0.2], "CCSD(T)": [-7.0, -2.7, 0.2]}}}}, "simulated_growth": {"about": "Simulated every 25 °C. Growth is the metal's atoms a nm² in the last cycle, and counts from 0.15. It's unlimited, as in chemical vapour deposition, if it's over 30 or if a dose of the precursor by itself still deposits over a quarter as much after 200 to 1,900 s of it, on the shared steps, which lack any traps or routes that this cycle's add. That deposit may then still be changing, by tenfold or more. What one reactant deposits otherwise is named at about that share, and etching is a net loss of the metal. Such rates assume an endless supply of gas. Self-limited growth needn't be saturated, since the cycle may clear the residues that stop a reactant by itself. A window is where growth is self-limited, the metal's share of the deposit is within 9 at.% of the film's, the precursor doesn't go on depositing with its residues, and no foreign solid is named. One is named only if it's favoured at the end of every dose (in unlimited growth, of the precursor's), among the elements and the incomplete set of compounds, nearly all binary, that were calculated. The face also has to hold over one atom a nm² of each of its foreign elements, even if only in whole ligands, so a solid may be favoured within a window too. Of several, the one that gains most for each of its atoms is named, though another may be more stable. All four functionals put every checked deposition from a halide, a carbonyl or RuO4 too far uphill, by about half of its enthalpy's mean size, so a lack of growth, or etching, may be false even where they agree.", "doubt": "The precursor's carbon has no sink in the model's main runs, so any that stays shuts the face, and limits the growth by assumption. A lack of deposition by the precursor alone, or a window's upper end, is therefore no sign that it's stable. In the other limit, if its carbon can also become graphite with no barrier, which may be too easy, the precursor alone first goes on depositing at 400 °C in rev-vdW-DF2. Only bare C atoms and chains become graphite, so any other fragments can jam the face, and delay that by over 100 K.", "rev-vdW-DF2": {"outcomes": {"50 to 650 °C": "no growth of ZrSi2, with solid SiC favoured"}, "°C": [100, 150, 200, 250, 300, 350, 400], "Zr in a cycle": [0, 0, 0, 0, 0, 0, 0], "Si in a cycle": [0, 0, 0, 0, 0, 0, 0], "Zr from the precursor alone, with no sink for its carbon": [0, 0, 0, 0, 0, 0, 0], "Zr from the precursor alone, if its residues can form solids, and its carbon graphite, with no barrier": [0, 0, 0, 0, 0, 0.028, 0.3], "C left in broken ligands by its first dose": [4.8, 4.8, 4.9, 4.9, 5.0, 6.5, 13], "at_400_°C_where_the_cycles_give_no_growth": {"left_on_each_nm2": {"Si*": 16, "CCC*": 5.3}, "most_limiting_step": "The face is still slowly filling with C, of which the doses remove less than they bring."}}, "r²SCAN+rVV10": {"outcomes": {"50 to 75 °C": "no growth of ZrSi2", "100 to 650 °C": "no growth of ZrSi2, with solid SiC favoured"}, "°C": [100, 150, 200, 250, 300, 350, 400], "Zr in a cycle": [0, 0, 0, 0, 0, 0, 0], "Si in a cycle": [0, 0, 0, 0, 0, 0, 0], "Zr from the precursor alone, with no sink for its carbon": [0, 0, 0, 0, 0, 0, 0], "Zr from the precursor alone, if its residues can form solids, and its carbon graphite, with no barrier": [0, 0, 0, 0, 0, 0, 0.027], "C left in broken ligands by its first dose": [4.7, 4.8, 4.8, 4.8, 4.9, 4.9, 6.5], "at_400_°C_where_the_cycles_give_no_growth": {"left_on_each_nm2": {"Si*": 16, "CCC*": 5.0, "C*": 0.18, "CHCC*": 0.11}, "most_limiting_step": "The face is still slowly filling with C, of which the doses remove less than they bring."}}, "optB88-vdW": {"outcomes": {"50 to 300 °C": "no growth of ZrSi2, with solid SiC favoured", "325 to 425 °C": "no growth of ZrSi2, with solid C favoured", "450 to 650 °C": "no growth of ZrSi2, with solid SiC favoured"}, "°C": [100, 150, 200, 250, 300, 350, 400], "Zr in a cycle": [0, 0, 0, 0, 0, 0, 0], "Si in a cycle": [0, 0, 0, 0, 0, 0, 0], "Zr from the precursor alone, with no sink for its carbon": [0, 0, 0, 0, 0, 0, 0], "Zr from the precursor alone, if its residues can form solids, and its carbon graphite, with no barrier": [0, 0, 0, 0, 0, 0.01, 0.35], "C left in broken ligands by its first dose": [4.8, 4.8, 4.8, 4.8, 5.0, 7.2, 12], "at_400_°C_where_the_cycles_give_no_growth": {"left_on_each_nm2": {"Si*": 16, "CCC*": 4.2, "Zr(cyclo[CCHCHCHCH])(Cp)*": 0.38, "cyclo[CCCHCHCH]*": 0.076}, "most_limiting_step": "Zr(cyclo[CCHCHCHCH])* → Zr* + cyclo[CCHCHCHCH]*, in the dose and purge of Si3H8. Its barrier on the bare face is 2.29 eV. Made ten times faster both ways, it raises the growth a few cycles later from 0.00055 to 0.0018, the most of 19 tried that pile up no residue. Over the last 20 of 200 more cycles the mean growth is 0.00072 with that haste, and 0.0004 without. It makes a bare adatom, which real growth may not need."}}, "RPBE": {"outcomes": {"50 to 650 °C": "no growth of ZrSi2"}, "°C": [100, 150, 200, 250, 300, 350, 400], "Zr in a cycle": [0, 0, 0, 0, 0, 0, 0], "Si in a cycle": [0, 0, 0, 0, 0, 0, 0], "Zr from the precursor alone, with no sink for its carbon": [0, 0, 0, 0, 0, 0, 0], "Zr from the precursor alone, if its residues can form solids, and its carbon graphite, with no barrier": [0, 0, 0, 0, 0, 0, 0], "C left in broken ligands by its first dose": [0, 0, 0, 0, 0, 0, 0], "at_400_°C_where_the_cycles_give_no_growth": {"left_on_each_nm2": {"Si*": 6.6}}}, "rev-vdW-DF2, if every adsorbate crowds every other": {"50 to 75 °C": "no growth of ZrSi2", "100 to 325 °C": "no growth of ZrSi2, with solid SiC favoured", "350 to 450 °C": "no growth of ZrSi2, with solid C favoured", "475 to 650 °C": "no growth of ZrSi2"}, "rev-vdW-DF2, if a metal atom can join or leave the film with one halogen, as at a kink": {"50 to 375 °C": "no growth of ZrSi2, with solid SiC favoured", "400 °C": "no growth of ZrSi2, with solid C favoured", "425 to 650 °C": "no growth of ZrSi2, with solid SiC favoured"}}, "one_simulated_cycle": {"about": "Cycle 100 of rev-vdW-DF2's simulation at 400 °C, on each nm². Only the largest amounts are given.", "doses": [{"dose": "ZrCp2Cl2", "gases_given_off_less_taken_up": {}, "left_after_its_purge": {"Si*": 16, "CCC*": 5.3}, "change_in_solids": {}}, {"dose": "Si3H8", "gases_given_off_less_taken_up": {}, "left_after_its_purge": {"Si*": 16, "CCC*": 5.3}, "change_in_solids": {}}]}, "simulated_window_up_to_400_°C": {"rev-vdW-DF2": "none", "r²SCAN+rVV10": "none", "optB88-vdW": "none", "RPBE": "none", "agreement": "No functional has one.", "rev-vdW-DF2, if every adsorbate crowds every other": "none", "rev-vdW-DF2, if a metal atom can join or leave the film with one halogen, as at a kink": "none"}}